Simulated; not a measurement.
{"formula": "Li3BO3", "space_group": "P2_1/c", "property": "the electronic and static permittivities, Born charges and optical vibrations at Γ", "method": {"name": "the dielectric response, starting from the crystal as relaxed in r²SCAN0", "program": "our DFT code", "run_in": "r²SCAN0", "as_run": ["Our DFT code calculated the response to a field and the vibrations at Γ by perturbation theory in r²SCAN0, for the relaxed crystal. The force constants come from a coarser k-mesh than usual, and are corrected by the change that r²SCAN shows between the two."], "by_quantity": ["birefringence: r²SCAN0, of the electrons alone, at long wavelengths; in size", "refractive index: r²SCAN0, of the electrons alone, at long wavelengths"], "in_general": "Perturbation theory gives the electronic permittivity and, except in most magnets, the Born charges. Where it can't take the ground state's functional, another stands in. Harmonic vibrations give the ions' part. Against measurements, r²SCAN's electronic permittivity was typically 5% off (HSE06's 2%), at worst 31% high or 66% low, and the top frequency 3%. Across 120 crystals, r²SCAN's static permittivity was typically 4% off below 20, and 21% above. Our DFT code gives the electrons' response and force constants. A repeat uses VASP. Our own scripts take slopes where runs give only forces or Berry phases, impose symmetry and sum rules, find the modes, and apply Gonze and Lee's formulas."}, "notes": ["Our DFT code calculated the response to a field and the vibrations at Γ by perturbation theory in r²SCAN0, for the relaxed crystal. The force constants come from a coarser k-mesh than usual, and are corrected by the change that r²SCAN shows between the two."], "values": {"electronic_permittivity": 2.43, "static_permittivity": 6.4, "refractive_index": 1.559, "birefringence": 0.062, "lowest_optical_vibration_at_Γ_in_cm⁻¹": 123, "highest_vibration_at_Γ_without_the_longitudinal_shift_in_cm⁻¹": 1433, "highest_vibration_at_Γ_with_the_longitudinal_shift_in_cm⁻¹": 1453}, "structure": {"cell": {"a": 3.218, "b": 9.087, "c": 8.223, "beta": 100.97}, "sites": [["Li", "4e", 0.0096, 0.2323, 0.4836], ["Li", "4e", 0.2242, 0.0235, 0.8882], ["Li", "4e", 0.4075, 0.5724, 0.8671], ["B", "4e", 0.3024, 0.1862, 0.2461], ["O", "4e", 0.1365, 0.1736, 0.7217], ["O", "4e", 0.2728, 0.0936, 0.1122], ["O", "4e", 0.4733, 0.1377, 0.4016]], "relaxed_in": "r²SCAN0", "starting_structure": "a measured one from the Crystallography Open Database"}, "notes_on_the_results": {"notes": ["Electronic permittivity ε∞, with the ions held: 2.44 along b, and from 2.33 to 2.52 in the plane of a and c, with a mean of 2.43. Well below the gap and above the vibrations, the mean gives a refractive index of 1.559, and the birefringence is 0.062.", "Born charges in e, as means over directions, with their range over an element's sites: Li +0.99 to +1.05, B +1.93, O −1.67 to −1.64.", "Static permittivity, with the ions free and the cell held: 5.96 along b, and from 5.17 to 8.18 in the plane of a and c, with a mean of 6.44. Of the 4.01 that the ions add to the mean, 0.51 comes from the vibration at 400 cm⁻¹ (kinetic energy 82% Li and 14% O), 0.50 from that at 207 cm⁻¹ (57% O and 42% Li) and 0.43 from that at 499 cm⁻¹ (84% Li and 15% O). The polar vibrations' mean frequency, weighted by what each adds and taken over inverse squares, is 350 cm⁻¹. That leaves out those under 207 cm⁻¹, which together add only 0.09.", "Optical vibrations at Γ, without the longitudinal shift, run from 123 to 1433 cm⁻¹, and number 81. The lowest one's kinetic energy is 67% O, 23% Li and 11% B, and the highest one's 72% B and 28% O. With the field that a long polar wave brings, the highest frequency in any direction is 1453 cm⁻¹."]}, "run_times": {"this_calculation": ["Our DFT code, r²SCAN0 DFPT Γ-point phonons with their ground state (28 atoms, 20 k-points): 24 min on 16 vCPUs (AMD EPYC).", "Our DFT code, r²SCAN DFPT Γ-point phonons with their ground state, 2 runs (28 atoms): 18 s (20 k-points) and 31 s (48 k-points) on 16 vCPUs (AMD EPYC).", "Our DFT code, r²SCAN0 single point (28 atoms, 12 k-points): 9 s on 16 vCPUs (AMD EPYC).", "Our DFT code, r²SCAN0 DFPT permittivity and Born charges with their ground state (28 atoms, 12 k-points): 4.0 min on 16 vCPUs (AMD EPYC).", "Together these used 7.6 vCPU-hours."]}}